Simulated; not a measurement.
{"formula": "C11H14ClN3O2S", "space_group": "P-1", "property": "band gap under pressure", "method": {"name": "r²SCAN+rVV10, from cells of slightly less and more volume with the shape and atoms relaxed, at 0 K", "program": "dft", "known_error": "In our tests of r²SCAN on nine mostly stiff crystals without moments, the gap's dE/d ln V was on average 1.0 eV from the measured one and its dE/dP 7 meV per GPa, though a soft crystal's error per GPa can be many times that."}, "notes": ["Its molecules, chains or layers are only weakly bound to one another, so the modulus, and any slope per GPa, is rough.", "The remaining notes are on the crystal's structure and ground state.", "In a crystal of molecules, the gap in r²SCAN+rVV10 was typically 35 to 45% narrower than by G₀W₀ in our tests."], "values": {"gap_slope_with_pressure_meV_per_GPa": -102, "gap_slope_with_log_volume_eV": 1.25, "least_direct_gap_slope_with_log_volume_eV": 1.19, "hydrostatic_bulk_modulus_GPa": 12.2}, "structure": {"cell": {"a": 6.782, "b": 6.831, "c": 14.586, "alpha": 98.56, "beta": 93.57, "gamma": 111.61}, "sites": [["C", "2i", -0.0335, 0.4498, 0.2335], ["C", "2i", -0.0122, 0.4236, 0.1389], ["C", "2i", 0.1512, 0.5464, 0.2968], ["C", "2i", 0.2037, 0.0167, 0.1701], ["C", "2i", 0.1891, 0.4944, 0.1083], ["C", "2i", 0.2687, 0.0112, 0.0721], ["C", "2i", 0.357, 0.6188, 0.2686], ["C", "2i", 0.372, 0.5926, 0.1727], ["C", "2i", 0.3992, 0.1256, 0.2426], ["C", "2i", 0.4497, 0.7063, 0.4209], ["C", "2i", 0.4899, 0.2129, 0.41], ["H", "2i", 0.1539, 0.6533, 0.912], ["H", "2i", 0.1299, 0.8633, 0.6047], ["H", "2i", 0.0966, 0.103, 0.179], ["H", "2i", 0.188, 0.6034, 0.7417], ["H", "2i", 0.1159, 0.8543, 0.1816], ["H", "2i", 0.1915, 0.1001, 0.6454], ["H", "2i", 0.1295, 0.9366, 0.0188], ["H", "2i", 0.1805, 0.0865, 0.3465], ["H", "2i", 0.2048, 0.4731, 0.0344], ["H", "2i", 0.257, 0.1438, 0.5017], ["H", "2i", 0.3567, 0.173, 0.0598], ["H", "2i", 0.3719, 0.9212, 0.0615], ["H", "2i", 0.4858, 0.2894, 0.232], ["H", "2i", 0.4906, 0.9578, 0.7648], ["O", "2i", 0.0706, 0.9739, 0.6111], ["O", "2i", 0.3156, 0.7149, 0.5958], ["N", "2i", 0.3388, 0.1314, 0.3365], ["N", "2i", 0.4165, 0.2134, 0.4971], ["N", "2i", 0.4766, 0.2923, 0.6601], ["S", "2i", 0.1716, 0.5968, 0.4181], ["Cl", "2i", 0.3774, 0.3147, 0.8644]], "relaxed_in": "r²SCAN+rVV10", "starting_structure": "a measured one from the Crystallography Open Database"}, "ground_state": {"method": "r²SCAN+rVV10", "program": "dft", "energy_above_hull_meV_per_atom": 183, "band_gap_eV": 3.57, "magnetic_order": "none"}, "notes_on_the_results": {"notes": ["With 2% less and more volume (steps of 0.02 in ln V), and the shape and atoms relaxed, the pressure changes by +0.27 and −0.22 GPa, which is a bulk modulus of 12.2 GPa. Each 1% of volume changes a by 0.18%, b by 0.60% and c by 0.22%, and the angles too.", "The r²SCAN+rVV10 gap changes by −25 meV when squeezed and by +25 meV when stretched, so dE/d ln V is 1.25 eV and dE/dP is −102.2 meV per GPa.", "The least direct gap changes by −24 meV when squeezed and by +23 meV when stretched, so its dE/d ln V is 1.19 eV and its dE/dP is −97.4 meV per GPa.", "The remaining notes are on the crystal's structure and ground state.", "Its volume ends 8% smaller than in the measured structure from which it began. The calculation leaves out thermal and zero-point expansion."]}, "run_times": {"this_property": ["r²SCAN+rVV10 relaxation in a fixed cell, 11 runs (64 atoms, 72 k-points): from 68 s (6 steps) to 4.4 min (9 steps) on 16 vCPUs (Intel Xeon), summing to 29 min.", "r²SCAN+rVV10 single point with band energies, 3 runs (64 atoms, 18 k-points, bands at 36 k-points): 24 to 39 s each on 16 vCPUs (Intel Xeon), summing to 98 s.", "Together these used 8.2 vCPU-hours."]}}